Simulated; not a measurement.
{"formula": "Hf3SbS8", "space_group": "R-3m", "property": "relaxed structure and formation energy", "method": {"name": "r²SCAN+rVV10", "program": "dft", "known_error": "On layered crystals in our tests, it missed measured formation enthalpies by 0.08 eV per atom and volumes by 1.9% on average. Its competing phases and elements may have used any of our builds. Put on one zero, their energies agreed within 0.13 meV per atom in nine of ten, but about one magnetic run in fifty ended in another state."}, "notes": ["The values with spin–orbit coupling rest on a further run, with no atom moved. All the others leave it out.", "The hull is built from a list of measured and predicted phases of these elements, in the same method. Most of those were relaxed by a learned potential and then loosely by DFT, which in a few left the potential's cell as it was.", "In our tests the cohesive energies of 22 transition metals missed by 0.4 eV per atom on average, and a compound carries its elements' errors in proportion.", "The states at the Fermi level are averaged over about 0.1 eV.", "A label such as S1 counts that element's sites, in the structure's order.", "The formation energy is relative to hcp Hf, rhombohedral Sb and orthorhombic S₈.", "Our list of phases has no other structure of this formula, so none was compared."], "values": {"formation_energy_eV_per_atom": -1.379, "energy_above_hull_meV_per_atom": 49, "cohesive_energy_eV_per_atom": 5.33, "band_gap_eV": 0.0, "states_at_fermi_level_per_eV_per_atom": 0.14, "unenhanced_sommerfeld_coefficient_mJ_per_K2_per_mol_of_atoms": 0.34, "density_g_per_cm3": 5.44, "volume_Å3_per_atom": 23.23, "magnetic_order": "none", "formation_energy_with_spin_orbit_eV_per_atom": -1.374, "band_gap_with_spin_orbit_eV": 0.0, "states_at_fermi_level_with_spin_orbit_per_eV_per_atom": 0.14, "dimensions_of_bonding": 2, "is_polar": false, "nearest_neighbours_Å": {"Hf–S": 2.55, "Sb–S": 2.59}, "neighbours": {"Hf": "6 S (4 at 2.55 and 2 at 2.56 Å) [HfS₆ octahedron]", "Sb": "6 S at 2.59 Å [SbS₆ octahedron]", "S1": "3 Hf at 2.56 Å", "S2": "2 Hf at 2.55 Å and 1 Sb at 2.59 Å"}, "shortest_distances_of_other_pairs_Å": {"Hf–Hf": 3.68, "Hf–Sb": 3.68}, "lowest_mixture_of_other_formulas": [{"formula": "HfS2", "space_group": "P-3m1", "share_of_atoms": 0.625, "formation_energy_eV_per_atom": -1.806, "structure_is_from": "the Materials Project"}, {"formula": "Sb2S3", "space_group": "Pnma", "share_of_atoms": 0.208, "formation_energy_eV_per_atom": -0.319, "structure_is_from": "the Materials Project"}, {"formula": "HfS3", "space_group": "P2_1/m", "share_of_atoms": 0.167, "formation_energy_eV_per_atom": -1.393, "structure_is_from": "the Materials Project"}], "energy_above_that_mixture_meV_per_atom": 49}, "structure": {"cell": {"a": 7.351, "c": 17.873}, "sites": [["Hf", "9d", 0.5, 0, 0.5], ["Sb", "3b", 0, 0, 0.5], ["S", "6c", 0, 0, 0.2463], ["S", "18h", 0.1639, 0.8361, 0.0863]], "relaxed_in": "r²SCAN+rVV10", "before_relaxation": {"source": "a calculated one from the Alexandria database", "space_group": "C2/m", "cell": {"a": 12.802, "b": 7.392, "c": 8.143, "beta": 122.35}, "sites": [["Hf", "2a", 0, 0, 0], ["Hf", "4e", 0.25, 0.25, 0], ["Sb", "2b", 0, 0.5, 0], ["S", "4i", 0.2374, 0, 0.2076], ["S", "4i", 0.2582, 0, 0.7897], ["S", "8j", 0.0134, 0.2448, 0.7898]]}}, "notes_on_the_results": {"notes": ["DFT reaches this structure both by itself and after a learned potential has taken the relaxation's first steps. No distortion of lower symmetry was looked for, except any that an order of spins or orbitals brings, so the crystal may be unstable against one.", "The crystal's relaxation began in space group C2/m with 12 atoms in the primitive cell, and ended within 0.03 Å of the higher symmetry of space group R-3m.", "Through its 6 S, Hf shares edges with 4 Hf and 2 Sb. Through its 6 S, Sb shares edges with 6 Hf.", "The strongest bonds, judged by their lengths, form layers, and the shortest contact between those is S–S at 3.72 Å.", "No lower state came from starting with parallel spins. The first, coarse run had moments, which died in the relaxation.", "Its Fermi level lies about 0.4 eV below a gap of about 0.6 eV, with 1 hole between them for every 12 atoms."]}, "run_times": {"relaxation_and_ground_state": ["The learned potential PET-MAD, first guess at the structure, which DFT may not use (12 atoms): 14 s on 4 vCPUs (AMD EPYC).", "r²SCAN+rVV10 single point, 2 runs (12 atoms, 3×3×3 k-mesh, spin-polarised): 16 s each on 4 vCPUs (AMD EPYC).", "r²SCAN+rVV10 single point, 3 runs (12 atoms, 5×5×5 k-mesh, light settings): from 6 s to 10 s (spin-polarised) on 16 vCPUs (AMD EPYC), summing to 25 s.", "r²SCAN+rVV10 relaxation, 6 runs (12 atoms): from 15 s (60 k-points, 5 steps) to 34 s (5×5×5 k-mesh, spin-polarised, 7 steps) on 16 vCPUs (AMD EPYC), summing to 2.3 min.", "r²SCAN+rVV10 single point with band energies (12 atoms, 168 k-points, bands at 239 k-points): 24 s on 16 vCPUs (AMD EPYC).", "r²SCAN+rVV10 single point with density of states (12 atoms, 4×4×4 k-mesh, 8×8×8 k-mesh for the density of states): 13 s on 16 vCPUs (AMD EPYC).", "r²SCAN+rVV10+SOC single point with density of states (12 atoms, 4×4×4 k-mesh, 8×8×8 k-mesh for the density of states): 45 s on 16 vCPUs (AMD EPYC).", "Together these used 69 vCPU-minutes."]}}